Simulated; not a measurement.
{"formula": "Sc4PdAgZn2", "space_group": "R-3m", "property": "surface energy and work function", "of": {"face": "(0 0 0 1)", "terminations": ["Ag, with Sc at 1.04 Å beneath it as cut", "Sc, with Zn at 0.84 Å beneath it as cut"]}, "method": {"name": "r²SCAN on a slab", "program": "dft", "known_error": "In our r²SCAN tests, work functions were 0.2 eV too low on average and up to 0.7 (37 faces of 16 crystals), and five elements' mean surface energies within 21% of measurement; compounds' are untested."}, "notes": ["The surface stress is rough: in our test on one face of a metal, it went from 0.8 to 1.9 N/m with the mesh and the thickness.", "The cut breaks 20.6 Sc–Ag (2.92 to 2.95 Å), 15.5 Ag–Zn (3.32 Å), 15.5 Sc–Sc (3.43 Å) and 10.3 Sc–Zn (2.92 Å) bonds per nm², for the two new faces together.", "The slab's two sides differ, so its energy and stress are their means, and any pair of numbers is in the order of the terminations.", "The slab is bare and stoichiometric. A learned potential (PET-OMat) chose its cut and starting positions, from which r²SCAN relaxed it, with its middle held. A reconstruction may have been missed, and no other thickness was tried."], "structure": {"cell": {"a": 4.735, "c": 23.153}, "sites": [["Sc", "6c", 0, 0, 0.1219], ["Sc", "6c", 0, 0, 0.3724], ["Pd", "3a", 0, 0, 0], ["Ag", "3b", 0, 0, 0.5], ["Zn", "6c", 0, 0, 0.2478]], "relaxed_in": "r²SCAN", "starting_structure": "a calculated one from the Alexandria database", "slab": {"atoms": 16, "thickness_A": 15.4, "surface_cell": {"a": 4.73, "b": 4.73, "gamma": 120.0}}}, "values": {"mean_surface_energy_J_per_m2": 1.43, "work_function_eV": [3.61, 2.86], "mean_tensile_surface_stress_averaged_over_directions_N_per_m": 0.5, "outer_atoms_move_out_from_slab_middle_A": [{"Ag": -0.32}, {"Sc": -0.14}]}, "ground_state": {"method": "r²SCAN", "program": "dft", "energy_above_hull_meV_per_atom": 14, "magnetic_order": "none"}, "notes_on_the_results": {"notes": ["Another cut of this face gives 1.4 J/m²."]}, "run_times": {"this_property": ["The learned potential PET-OMat, first guess at the structure, which DFT may not use (8 atoms): 10 s on 4 vCPUs (Intel Xeon).", "The learned potential PET-OMat, screening and relaxations of candidate slabs, 3 runs (at most 112 atoms): from 33 s (1 face) to 4.0 min (15 faces) on 16 vCPUs, summing to 5.6 min.", "r²SCAN relaxation in a fixed cell, 5 runs (cell with vacuum): from 16 s (16 atoms, 64 k-points, 4 steps) to 1.7 min (24 atoms, 64 k-points, 5 steps) on 16 vCPUs (AMD EPYC), summing to 4.2 min.", "r²SCAN single point, 9 runs: from 11 s (8 atoms, 1,372 k-points) to 2.8 min (48 atoms, 42 k-points, cell with vacuum) on 16 vCPUs, summing to 9.8 min.", "r²SCAN single point (8 atoms, 1,296 k-points): 1.9 min on 4 vCPUs (Intel Xeon).", "Together these used 5.4 vCPU-hours.", "These runs were for 5 cuts of its faces together."]}}